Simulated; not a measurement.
{"formula": "CaNiO3", "space_group": "P6_3/mmc", "property": "band gap under pressure", "method": {"name": "r²SCAN+U (U = 2.4 eV on Ni), from cells of slightly less and more volume with the shape and atoms relaxed, at 0 K", "program": "dft", "known_error": "In our tests of r²SCAN on nine mostly stiff crystals without moments, the gap's dE/d ln V was on average 1.0 eV from the measured one and its dE/dP 7 meV per GPa, though a soft crystal's error per GPa can be many times that."}, "notes": ["The remaining notes are on the crystal's structure and ground state.", "In a compound of low-spin Fe, Co or Ni without moments, the gap in r²SCAN+U can be too wide as well as too narrow."], "caution": "Some of these results are doubtful; see the notes after them.", "structure": {"cell": {"a": 5.165, "c": 4.72}, "sites": [["Ca", "2c", "1/3", "2/3", 0.25], ["Ni", "2a", 0, 0, 0], ["O", "6h", 0.8406, 0.6812, 0.25]], "relaxed_in": "r²SCAN+U (U = 2.4 eV on Ni)", "starting_structure": "a calculated one from the Alexandria database"}, "values": {"gap_slope_with_pressure_meV_per_GPa": -2.0, "gap_slope_with_log_volume_eV": 0.23, "least_direct_gap_slope_with_log_volume_eV": 0.34, "hydrostatic_bulk_modulus_GPa": 115}, "ground_state": {"method": "r²SCAN+U", "program": "dft", "energy_above_hull_meV_per_atom": 82, "band_gap_eV": 1.61, "magnetic_order": "none"}, "notes_on_the_results": {"notes": ["With 2% less and more volume (steps of 0.02 in ln V), and the shape and atoms relaxed, the pressure changes by +2.41 and −2.19 GPa, which is a bulk modulus of 115 GPa. Each 1% of volume changes a by 0.37% and c by 0.26%.", "The r²SCAN+U gap changes by −5 meV when squeezed and by +4 meV when stretched, so dE/d ln V is 0.23 eV and dE/dP is −2.0 meV per GPa.", "The least direct gap changes by −7 meV when squeezed and by +6 meV when stretched, so its dE/d ln V is 0.34 eV and its dE/dP is −2.9 meV per GPa.", "In this method a strain lowers the structure's energy, so it is mechanically unstable, and these results are for it with its symmetry kept.", "A slope of under 1 eV in the volume is within the method's error, so even its sign is unsure.", "The remaining notes are on the crystal's structure and ground state.", "Another structure of this formula, one from our own calculations in space group P6_322, lies 71 meV per atom below the crystal."]}, "run_times": {"this_property": ["r²SCAN+U relaxation in a fixed cell, 5 runs (10 atoms, 392 k-points): from 12 s (1 step) to 16 s (3 steps) on 4 vCPUs (AMD EPYC), summing to 70 s.", "r²SCAN+U single point with band energies, 3 runs (10 atoms, 392 k-points, bands at 30 k-points): 10 to 11 s each on 4 vCPUs (AMD EPYC), summing to 32 s.", "Together these used 6.8 vCPU-minutes."]}}